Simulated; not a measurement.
{"formula": "ZrW2O8", "space_group": "P2_13", "property": "the gap in a hybrid that is tuned to an exact condition in this crystal", "method": {"name": "an optimally tuned hybrid, starting from the crystal as relaxed in r²SCAN", "program": "Our DFT code; Quantum ESPRESSO 7.5 and the patched development version 8.0dev_s227 for the tuning; Wannier90 4.0.3", "run_in": "an optimally tuned hybrid with spin–orbit coupling", "in_general": "It is a PBE-based variant of Wing et al.'s hybrid (arXiv:2012.03278). Exact exchange has a share 1/ε∞ at long range. At short range it is tuned until removing an electron from a valence Wannier function costs its level's depth. Elements beyond Ni bring spin–orbit coupling. On 16 simple solids' measured cells, ours missed measured gaps by 0.13 eV on average, 0.4 at worst, allowing for omitted zero-point motion. Quantum ESPRESSO gives the energies, Wannier90 the function, pydefect the images' term and our DFT code the bands. Our own scripts find the share and the function's level and spread, and take spin–orbit coupling and off-mesh edges from a simpler hybrid.", "caveats": ["With r²SCAN's permittivity in place of a hybrid's, this version's gaps lay 0.1 eV under the published method's on average in 16 solids, and 0.3 eV under at most."]}, "notes": ["The crystal as relaxed in r²SCAN was calculated, with no atom moved, in a hybrid based on PBE whose share of exact exchange changes smoothly with the distance between electrons, from one value to another, and is half-way at 1.3 Å. That distance, set by a range parameter of 0.2 per bohr, is held fixed. Quantum ESPRESSO and Wannier90 tuned the share, and our DFT code gave the bands.", "None of the solids behind this hybrid's stated error has an element beyond Ba, so its error here may be larger.", "This is the gap of a rigid lattice. Zero-point motion narrows MgO's by 0.5 eV and LiF's by 1.2 (Miglio et al., arXiv:2011.12765; Engel et al., arXiv:2205.04265)."], "structure": {"cell": {"a": 9.21}, "sites": [["Zr", "4a", 0.2516, 0.2516, 0.2516], ["W", "4a", 0.5914, 0.5914, 0.5914], ["W", "4a", 0.8497, 0.8497, 0.8497], ["O", "4a", 0.484, 0.484, 0.484], ["O", "4a", 0.7409, 0.7409, 0.7409], ["O", "12b", 0.036, 0.8064, 0.8166], ["O", "12b", 0.0442, 0.3036, 0.188]], "relaxed_in": "r²SCAN", "starting_structure": "a measured one from the Crystallography Open Database"}, "values": {"band_gap_by_the_optimally_tuned_hybrid_in_eV": 6.23, "excess_of_the_least_direct_gap_over_the_band_gap_by_the_optimally_tuned_hybrid_in_eV": 0.07, "tuned_share_of_exact_exchange_at_short_range_in_%": 26.7, "spread_of_the_Wannier_function_that_it's_tuned_on_in_Å²": 3.44}, "notes_on_the_results": {"notes": ["At long range the share is 29.6%, the inverse of the electronic permittivity, which by perturbation theory in r²SCAN is 3.38.", "The share at short range was tuned on a Wannier function of the topmost isolated valence bands (13 per formula unit). Of the functions nearest to O, which make up 81% of the levels near the valence top, it had the highest mean level in a first trial. Its centre is 0.96 Å from O and 1.11 Å from W, and its spread is 3.44 Å².", "In exact theory, taking an electron out of the highest filled level costs just that level's depth. A solid's bands are too spread out to show whether a hybrid obeys this, so it is asked of the function. In a cell of 44 atoms, with 0.66 eV added for the hole's periodic images, taking the electron out cost 0.10 eV more than the depth at a share of 23%, and 0.14 eV less than the depth at a share of 32%. A straight line through those gives the tuned share, 26.7%. An error of a tenth in the images' term would move that by 2.4 points.", "Band gap in the tuned hybrid, with spin–orbit coupling: 6.23 eV, indirect, from R to a point near k = (0.42, 0.08, 0). The least direct gap is 6.30 eV, at a point near k = (0.42, 0.08, 0). Without the coupling the band gap is 6.26 eV. Here k is in the reciprocal axes of the conventional cell."]}, "run_times": {"this_calculation": ["Our DFT code, r²SCAN DFPT permittivity and Born charges with their ground state (44 atoms, 3×3×3 k-mesh, further k-points of its own for the field's response): 39 s on 16 vCPUs (AMD EPYC).", "pydefect, image-charge correction: 2 s on 4 vCPUs (AMD EPYC).", "Our DFT code, PBE-based global hybrid single point with band energies (44 atoms, 2×2×2 k-mesh, bands at 1 k-point): 2.4 min on 16 vCPUs (Intel Xeon).", "Our DFT code, range-separated hybrid single point (44 atoms, 2×2×2 k-mesh): 2.3 min on 16 vCPUs (Intel Xeon).", "Our DFT code, r²SCAN+SOC single point with band energies (44 atoms, 3×3×3 k-mesh, with a search for the band edges over many further k-points): 40 s on 16 vCPUs (AMD EPYC).", "Our DFT code, PBE-based global hybrid+SOC single point with band energies (44 atoms, 2×2×2 k-mesh, bands at 3 k-points): 12 min on 32 vCPUs (AMD EPYC)."]}}